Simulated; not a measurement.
{"formula": "Ti5C4N", "space_group": "R-3m", "property": "Bader charges", "method": {"name": "r²SCAN, with Bader's analysis of the density", "program": "our DFT code", "known_error": "In our tests on over 100 crystals, our DFT code's and VASP's mean charges of an element differed by 0.01 e in the median, and by about 0.3 e at most, in perchlorates, where our DFT code's match a calculation with all the electrons."}, "notes": ["Sites are numbered by element in the order of the structure's list, and are given only where an element's atoms differ by 0.05 e or more.", "A Bader charge is not an oxidation state: in a salt it's usually smaller, and in an alloy it also counts how the atoms share the space.", "Our own script averages the atoms' charges, and gives any maximum of the density on a bond between two like atoms of a non-metal or metalloid to those atoms.", "Electrons between the atoms, as in an electride, count as an atom's unless the density has a maximum there."], "caution": "The crystal's structure or ground state is in some doubt; see the notes after the results.", "structure": {"cell": {"a": 3.049, "c": 37.266}, "sites": [["Ti", "3a", 0, 0, 0], ["Ti", "6c", 0, 0, 0.2006], ["Ti", "6c", 0, 0, 0.3996], ["C", "6c", 0, 0, 0.1011], ["C", "6c", 0, 0, 0.2997], ["N", "3b", 0, 0, 0.5]], "relaxed_in": "r²SCAN", "starting_structure": "a calculated one, made by putting other elements into a structure from the Materials Project or the Crystallography Open Database and relaxing it with the learned potential PET-OMat"}, "values": {"mean_charges_e": {"Ti": 1.81, "C": -1.83, "N": -1.74}, "charges_of_unlike_sites_e": {"Ti1": 1.78, "Ti2": 1.86, "Ti3": 1.78}, "mean_basin_volumes_Å3": {"Ti": 7.7, "C": 12.4, "N": 11.8}}, "ground_state": {"method": "r²SCAN", "program": "our DFT code", "energy_above_hull_meV_per_atom": 8, "magnetic_order": "none"}, "notes_on_the_results": {"notes": ["The remaining notes are on the crystal's structure and ground state.", "The crystal lies 8 meV per atom above another structure of this formula, one from Alexandria in space group Immm."]}, "run_times": {"this_property": ["Our DFT code, r²SCAN single point with Bader charges (10 atoms, 1,024 k-points): 17 s on 4 vCPUs (AMD EPYC)."]}}